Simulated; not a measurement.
{"formula": "Y5Mg4Ga", "space_group": "P4/mmm", "property": "magnetic ground state among collinear orders", "method": {"name": "r²SCAN", "program": "dft", "known_error": "On metals with no moment on V to Ni or in an f shell in our tests, it told rightly whether a magnet has a net moment or is an antiferromagnet in 4 of 7, gave moments to 7 of 18 that have no magnetic order, and made weak magnets' moments several times too large. Its competing phases and elements may have used any of our builds. Put on one zero, their energies agreed within 0.13 meV per atom in nine of ten, but about one magnetic run in fifty ended in another state."}, "notes": ["The moments are spins alone, and a site's is that within a sphere whose radius is about 0.4 of its atom's shortest bond.", "A label such as Y1 counts that element's sites, in the structure's order.", "The polarisation is averaged over about 0.1 eV."], "caution": "Some of these results are doubtful; see the notes after them.", "structure": {"cell": {"a": 3.73, "c": 19.11}, "sites": [["Y", "1a", 0, 0, 0], ["Y", "2g", 0, 0, 0.2067], ["Y", "2g", 0, 0, 0.4114], ["Mg", "2h", 0.5, 0.5, 0.1035], ["Mg", "2h", 0.5, 0.5, 0.3074], ["Ga", "1d", 0.5, 0.5, 0.5]], "relaxed_in": "r²SCAN", "starting_structure": "a calculated one from the Alexandria database"}, "values": {"magnetic_order": "ferromagnetic", "kind_of_order_is_decided_in_this_method": false, "net_moment_μB_per_formula_unit": 0.88, "magnetisation_T": 0.039, "site_moments_μB": {"Y1": 0.08, "Y2": 0.12}, "spin_polarisation_at_fermi_level_percent": 8, "list_of_orders": [{"order": "parallel spins", "energy_meV_per_magnetic_atom": 0}, {"order": "no moments", "energy_meV_per_magnetic_atom": 6.5}]}, "ground_state": {"method": "r²SCAN", "program": "dft", "energy_above_hull_meV_per_atom": 24}, "notes_on_the_results": {"notes": ["By their coarse meshes of k-points, the list's energies can be several meV off.", "The magnetic order is undecided, since a rougher run with opposed spins, which are slight within the atomic spheres, ended near or below parallel spins and wasn't followed up. The values are for the lowest of the other states. DFT often gives a metal weak moments that the real one lacks, so this one's may not be real.", "No state is clearly lower than this one, of those found from seven collinear starts. The list's distances and energies, per magnetic atom, are from rougher runs with fewer k-points, on the structure relaxed from parallel spins. With the two compared states relaxed and with the full k-points, the best other state lies 7.1 meV per magnetic atom higher. One rougher run, whose opposed spins are slight within the atomic spheres, ended 0.4 meV per magnetic atom above parallel spins, and isn't counted among the other states. So parallel spins may lead by less or not at all. The atoms that count as magnetic here are 3/5 of the Y."]}}